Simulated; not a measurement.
{"formula": "VNi5Al4", "space_group": "P4/mmm", "property": "magnetic ground state among collinear orders", "method": {"name": "r²SCAN", "program": "dft", "known_error": "On metals of V to Ni other than oxides and halides in our tests, it told rightly whether a magnet has a net moment or is an antiferromagnet in 82 of 96, made strong magnets' net moments 14% too large on average, and gave moments to 13 of 22 that have no magnetic order. Its competing phases and elements may have used any of our builds. Put on one zero, their energies agreed within 0.13 meV per atom in nine of ten, but about one magnetic run in fifty ended in another state."}, "notes": ["The moments are spins alone, and a site's is that within a sphere whose radius is about 0.4 of its atom's shortest bond.", "A label such as Ni2 counts that element's sites, in the structure's order.", "Plain r²SCAN's moments in the antiferromagnetic metals that we tested were about right where the measured ones are large, but 1 to 2 μB too high where those are about 2 μB or less. Plain r²SCAN also gives moments, small or large, to many metals that have no magnetic order."], "caution": "Some of these results are doubtful; see the notes after them.", "structure": {"cell": {"a": 2.833, "c": 14.754}, "sites": [["V", "1a", 0, 0, 0], ["Ni", "1d", 0.5, 0.5, 0.5], ["Ni", "2h", 0.5, 0.5, 0.106], ["Ni", "2h", 0.5, 0.5, 0.3043], ["Al", "2g", 0, 0, 0.2044], ["Al", "2g", 0, 0, 0.4019]], "relaxed_in": "r²SCAN", "starting_structure": "a calculated one from the Alexandria database"}, "values": {"magnetic_order": "antiferromagnetic", "kind_of_order_is_decided_in_this_method": false, "net_moment_μB_per_formula_unit": 0.0, "site_moments_μB": {"V": [1.34, -1.34], "Ni2": [0.43, -0.43]}, "list_of_orders": [{"order": "the ground state's order (spins opposed in none of the V–V pairs at 2.83 Å and all at 14.82 Å)", "energy_meV_per_magnetic_atom": -1.0}, {"order": "spins opposed in none of the V–V pairs at 2.83 Å and half at 14.82 Å", "energy_meV_per_magnetic_atom": -0.6}, {"order": "parallel spins", "energy_meV_per_magnetic_atom": 0}, {"order": "spins opposed in 1/4 of the V–V pairs at 2.83 Å and all at 14.82 Å", "energy_meV_per_magnetic_atom": 55}, {"order": "spins opposed in all of the V–V pairs at 2.83 Å and all at 14.82 Å", "energy_meV_per_magnetic_atom": 108}]}, "ground_state": {"method": "r²SCAN", "program": "dft", "energy_above_hull_meV_per_atom": 22}, "notes_on_the_results": {"notes": ["By their coarse meshes of k-points, the list's energies can be several meV off.", "The magnetic order is undecided, since the lowest states are too close to rank with confidence. One of them has a net moment of 2.3 μB per formula unit, and the values are for another. Spins are parallel out to 14.45 Å, and opposed in all of the V–V pairs at 14.75 Å and in all at 15.02 Å. The spins form alternating (001) layers, 14.8 Å apart.", "This is the lowest state found from 12 collinear starts. The list's distances and energies, per V, are from rougher runs with fewer k-points, on the structure relaxed from parallel spins. With the two compared states relaxed and with the full k-points, this state lies 2.8 meV per V below parallel spins. The list leaves out further states, from +57 up."]}}